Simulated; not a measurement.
{"material": "amorphous SiO₂/largely crystalline HfO₂ with an oxide layer of 75% Al and 25% Ti", "family": "dipole layers between amorphous silica and largely crystalline hafnia", "design": {"dopant": "Al", "codopant": "Ti", "share": 25}, "added_cations_1e14_per_cm2": {"Al": 5.44, "Ti": 1.81}, "method": "Learned potentials made this structure. NEP89 quenched the two films, and PET-MAD relaxed them, and then, with every mass set to 25 u, melted the middle of the stack at 5000 K, held it at 3200 K for 4.5 ps, cooled it to 1400 K in 9 ps and then to 100 K, and relaxed it. r²SCAN at 500 eV (PAW, Γ point, dipole correction) then relaxed it for up to 12 steps, towards 0.12 eV/Å. Atoms tagged 0 stayed where the potentials put them, and those tagged 2 moved as one body. The undoped stacks' and crystalline oxides' values were calculated beforehand in the DFT code, with the same PAW files. A threshold shift is the vacuum step of a blank, which is the same stack with a layer of HfO₂, less this stack's.", "check_against_measurements": "This method missed its check: for six elements, differences between mean shifts were 0.32 V off, where 0.25 was allowed and predicting no change gives 0.44. That supports a large change's direction, and not its size. The other quantities are unchecked. Measured with Al alone, in other stacks: +40 mV for each 10¹⁴/cm² (Suarez-Segovia et al., IEEE Electron Device Letters), and +0.12 V for 0.56 nm of its oxide (Zheng et al., IEEE Transactions on Electron Devices, 2022). Measured with Ti alone, in other stacks: about +0.25 V for 1 nm of its oxide (Maeng et al., Applied Physics Letters 96, 082905, 2010).", "limits": "There is no silicon channel, gate metal or fixed charge, and the layer was put at the interface by hand. The potentials have no explicit long-range electrostatics. PET-MAD's energies favour large dipoles more than r²SCAN's do, so it probably exaggerates differences between layers. The slab's free faces can set its gap. The melt's height is fixed by an assumed volume for each oxide, which the added thickness mostly repeats.", "note": "This is one small glass. Its step scatters from glass to glass by 0.6 to 1.2 V, depending on the layer, so only the mean of many is a prediction. A state's shares are as the DFT code divides it among the atoms, and another division would give other shares.", "zero_of_the_shifts": "The blank only adds HfO₂ to HfO₂, which should shift nothing, yet its vacuum step lies 0.26 ± 0.05 V from that of the stack with no layer, for an unknown cause. So the zero of these shifts is unsure by about that much, and those from the blank were mostly more negative than the measured ones.", "threshold_shift_of_all_cells_V": {"mean": 0.167, "standard_error": 0.069, "cells": 128, "mean_from_the_stack_with_no_layer": 0.431}, "r2SCAN": {"vacuum_step_hafnia_less_silica_eV": -2.22, "slab_gap_eV": 2.996, "highest_filled_state_shares": {"Si": 0.02, "O": 0.96, "Hf": 0.0, "Al": 0.02, "Ti": 0.0}, "lowest_empty_state_shares": {"Si": 0.01, "O": 0.2, "Hf": 0.02, "Al": 0.01, "Ti": 0.78}, "threshold_shift_V": 0.98, "largest_force_left_eV_per_angstrom": 0.642, "dopants": {"Al": {"effective_coordination_number": 4.41, "oxygen_bond_angstrom": 1.808, "share_of_its_oxygens_on_Si": 0.5, "share_of_its_oxygens_on_Hf": 0.54}, "Ti": {"effective_coordination_number": 4.25, "oxygen_bond_angstrom": 1.866, "share_of_its_oxygens_on_Si": 0.56, "share_of_its_oxygens_on_Hf": 0.33}}, "Si_O_Si_bridges": 37, "oxygens_on_one_Si": 23, "O_O_bonds": 0}, "structure_from_the_learned_potentials": {"cell_angstrom": [10.5, 10.5, 29.0], "elements": "Si Si O O O O Si Si O Si Si Si O O Si O O O O O Si Si Si O Si Si O O Si Si O Si O O O O O Si Si O O O O O O O O O O O Si O Si O O O Si O O O Si O O O O O O O O Si Si O O O O O Hf Hf Hf O O O Hf O O O O O Hf O Hf O Hf O O O O Hf O O Hf O Hf Hf Hf O O Hf Hf O Hf O O O O O Hf O O O O O Hf Hf Hf O Hf O Hf O O O O O O Hf O O O O O Hf O Hf Al O Al Ti O Al Al Al O O O O O O O O O O Ti O Al", "tags": "111011101000100000101010100111110001000011100110010010100101111001100101112111111212122221212121122212221112112222121112212121122211112222221121111111111111111111111", "positions_angstrom": [[2.397, 2.232, 18.824], [8.073, 1.076, 9.447], [2.137, 5.845, 9.897], [2.651, 1.291, 7.465], [1.835, 0.347, 10.475], [8.369, 1.381, 13.076], [3.876, 9.237, 12.6], [8.625, 1.405, 6.356], [7.038, 7.11, 12.946], [2.862, 2.906, 7.396], [1.826, 6.92, 8.749], [10.411, 3.842, 6.306], [1.906, 3.13, 17.63], [6.499, 3.457, 7.629], [7.624, 4.631, 7.673], [4.256, 3.054, 6.474], [7.015, 5.874, 6.849], [8.949, 10.359, 5.933], [5.483, 9.207, 12.378], [7.37, 8.236, 5.808], [9.051, 0.21, 12.21], [3.783, 0.12, 7.503], [2.56, 4.3, 10.175], [3.461, 9.398, 6.472], [6.926, 8.441, 12.046], [7.291, 8.768, 9.014], [8.755, 1.414, 7.999], [5.834, 7.781, 15.156], [0.108, 3.669, 11.686], [7.663, 3.854, 10.475], [7.027, 5.344, 15.056], [1.302, 6.712, 18.011], [2.096, 7.242, 5.602], [6.136, 8.044, 8.124], [7.091, 1.838, 5.87], [1.397, 6.784, 14.037], [9.135, 4.276, 7.219], [0.604, 6.722, 6.09], [6.324, 7.329, 6.66], [3.176, 3.6, 8.854], [3.027, 0.179, 12.97], [8.147, 9.395, 12.432], [7.249, 2.375, 9.941], [7.843, 4.937, 9.237], [9.776, 2.42, 5.724], [7.17, 8.064, 10.472], [1.531, 8.412, 9.338], [1.421, 3.504, 6.889], [3.222, 7.095, 7.925], [9.106, 3.603, 11.17], [3.409, 7.758, 6.447], [8.639, 8.682, 8.055], [6.246, 6.485, 14.243], [4.869, 7.239, 5.938], [4.62, 0.329, 15.429], [10.0, 7.893, 5.825], [8.78, 8.806, 6.406], [3.454, 8.588, 14.037], [7.026, 10.352, 9.262], [6.524, 4.316, 11.523], [0.395, 5.541, 14.069], [3.213, 8.708, 11.245], [1.125, 3.588, 10.45], [5.224, 0.85, 7.278], [3.758, 9.966, 8.964], [0.184, 5.018, 12.555], [3.569, 4.128, 11.43], [0.204, 5.249, 5.469], [0.657, 6.54, 7.707], [2.557, 9.511, 9.971], [5.748, 2.313, 6.757], [9.116, 0.634, 10.614], [2.547, 7.673, 18.545], [3.047, 0.885, 18.159], [7.881, 2.541, 23.525], [5.863, 0.736, 17.665], [2.267, 4.511, 16.331], [4.346, 7.502, 19.452], [9.3, 9.914, 16.708], [0.542, 5.27, 17.62], [8.966, 9.273, 19.503], [2.631, 6.046, 23.519], [2.032, 9.594, 18.191], [10.322, 2.544, 23.468], [0.267, 8.028, 17.811], [7.883, 6.04, 23.52], [2.624, 9.545, 23.523], [10.276, 7.797, 21.512], [9.027, 7.793, 23.098], [7.844, 8.535, 17.159], [6.44, 9.541, 21.998], [6.346, 2.443, 19.847], [9.028, 0.79, 23.1], [3.673, 5.576, 18.991], [7.554, 4.288, 21.709], [3.704, 9.5, 19.547], [6.303, 9.553, 19.938], [3.774, 0.792, 23.098], [5.026, 0.791, 21.514], [7.556, 0.789, 21.712], [5.157, 2.367, 15.676], [5.027, 7.79, 21.511], [3.774, 7.794, 23.095], [3.777, 4.293, 23.1], [4.891, 0.637, 19.386], [0.909, 9.5, 19.93], [8.833, 6.584, 19.357], [1.191, 6.046, 21.992], [6.073, 9.38, 16.265], [7.142, 2.386, 15.886], [6.441, 6.04, 21.997], [7.555, 7.792, 21.71], [5.026, 4.291, 21.515], [10.278, 0.792, 21.512], [9.09, 2.76, 19.358], [10.323, 6.045, 23.465], [5.046, 4.276, 19.362], [8.482, 0.762, 17.896], [0.396, 0.263, 17.781], [2.304, 7.796, 21.704], [2.306, 0.795, 21.707], [9.285, 3.138, 14.923], [6.44, 2.538, 21.998], [9.694, 4.773, 19.064], [1.188, 9.546, 21.993], [1.124, 2.106, 19.822], [9.897, 0.782, 19.45], [10.319, 9.546, 23.468], [1.191, 2.544, 21.995], [2.629, 2.545, 23.524], [1.981, 1.467, 15.021], [7.639, 10.335, 15.44], [6.128, 6.197, 19.813], [5.651, 3.529, 17.623], [5.065, 9.541, 23.466], [9.028, 4.289, 23.096], [5.071, 2.541, 23.472], [5.073, 6.045, 23.471], [7.876, 9.541, 23.531], [2.305, 4.294, 21.709], [5.494, 8.104, 17.943], [7.412, 2.501, 18.018], [10.277, 4.29, 21.51], [7.358, 8.025, 19.03], [2.329, 7.732, 15.122], [0.707, 2.374, 12.607], [8.27, 1.503, 14.801], [0.429, 2.203, 14.546], [3.937, 3.896, 15.737], [8.509, 4.635, 15.623], [1.466, 0.711, 12.1], [10.21, 7.955, 19.683], [5.251, 2.798, 13.727], [2.251, 6.548, 16.494], [0.812, 6.345, 19.715], [3.741, 2.653, 19.643], [9.661, 5.825, 15.028], [1.158, 4.15, 14.74], [4.956, 5.715, 13.547], [0.069, 10.38, 12.691], [9.912, 0.772, 15.3], [2.197, 9.293, 16.051], [5.042, 4.181, 12.572], [8.459, 4.315, 17.454], [2.973, 10.474, 14.858]]}, "structure_after_r2SCAN": {"cell_angstrom": [10.5, 10.5, 29.0], "elements": "Si Si O O O O Si Si O Si Si Si O O Si O O O O O Si Si Si O Si Si O O Si Si O Si O O O O O Si Si O O O O O O O O O O O Si O Si O O O Si O O O Si O O O O O O O O Si Si O O O O O Hf Hf Hf O O O Hf O O O O O Hf O Hf O Hf O O O O Hf O O Hf O Hf Hf Hf O O Hf Hf O Hf O O O O O Hf O O O O O Hf Hf Hf O Hf O Hf O O O O O O Hf O O O O O Hf O Hf Al O Al Ti O Al Al Al O O O O O O O O O O Ti O Al", "tags": "111011101000100000101010100111110001000011100110010010100101111001100101112111111212122221212121122212221112112222121112212121122211112222221121111111111111111111111", "positions_angstrom": [[2.4, 2.636, 18.575], [8.096, 1.065, 9.445], [2.093, 5.832, 9.89], [2.651, 1.291, 7.465], [1.858, 0.37, 10.49], [8.472, 1.489, 12.99], [3.976, 9.317, 12.525], [8.625, 1.405, 6.356], [7.115, 7.108, 12.783], [2.862, 2.906, 7.396], [1.826, 6.92, 8.749], [10.411, 3.842, 6.306], [1.81, 3.315, 17.271], [6.499, 3.457, 7.629], [7.624, 4.631, 7.673], [4.256, 3.054, 6.474], [7.015, 5.874, 6.849], [8.949, 10.359, 5.933], [5.578, 9.271, 12.297], [7.37, 8.236, 5.808], [9.123, 0.258, 12.185], [3.783, 0.12, 7.503], [2.546, 4.304, 10.155], [3.461, 9.398, 6.472], [7.014, 8.492, 11.985], [7.291, 8.768, 9.014], [8.755, 1.414, 7.999], [6.044, 7.76, 15.002], [0.181, 3.712, 11.772], [7.743, 3.877, 10.493], [7.289, 5.405, 14.86], [1.424, 7.069, 17.903], [2.096, 7.242, 5.602], [6.136, 8.044, 8.124], [7.091, 1.838, 5.87], [1.57, 7.076, 13.829], [9.135, 4.276, 7.219], [0.604, 6.722, 6.09], [6.324, 7.329, 6.66], [3.176, 3.6, 8.854], [3.133, 0.264, 12.888], [8.188, 9.46, 12.458], [7.344, 2.39, 9.984], [7.843, 4.937, 9.237], [9.776, 2.42, 5.724], [7.273, 8.065, 10.448], [1.536, 8.409, 9.357], [1.421, 3.504, 6.889], [3.222, 7.095, 7.925], [9.169, 3.739, 11.259], [3.409, 7.758, 6.447], [8.639, 8.682, 8.055], [6.401, 6.457, 14.082], [4.869, 7.239, 5.938], [4.861, 0.355, 15.356], [10.0, 7.893, 5.825], [8.78, 8.806, 6.406], [3.666, 8.746, 14.03], [7.026, 10.352, 9.262], [6.572, 4.341, 11.515], [0.696, 5.758, 14.02], [3.261, 8.733, 11.231], [1.163, 3.529, 10.511], [5.224, 0.85, 7.278], [3.758, 9.966, 8.964], [0.421, 5.08, 12.576], [3.595, 4.204, 11.385], [0.204, 5.249, 5.469], [0.657, 6.54, 7.707], [2.552, 9.525, 9.969], [5.748, 2.313, 6.757], [9.168, 0.607, 10.575], [2.625, 8.044, 18.466], [3.089, 1.248, 18.076], [7.907, 3.001, 23.381], [5.84, 1.567, 17.552], [2.652, 4.879, 16.492], [4.45, 7.953, 19.238], [9.389, 10.281, 16.642], [0.85, 5.542, 17.658], [9.057, 9.654, 19.335], [2.657, 6.506, 23.374], [2.112, 9.972, 18.048], [10.349, 3.004, 23.324], [0.355, 8.364, 17.699], [7.909, 6.5, 23.376], [2.65, 10.005, 23.378], [10.303, 8.257, 21.367], [9.054, 8.253, 22.953], [8.0, 8.797, 17.025], [6.467, 10.001, 21.853], [6.338, 2.886, 19.742], [9.054, 1.25, 22.956], [3.763, 5.915, 18.471], [7.58, 4.748, 21.564], [3.828, 9.892, 19.345], [6.376, 10.002, 19.756], [3.801, 1.252, 22.954], [5.053, 1.251, 21.369], [7.582, 1.249, 21.567], [5.366, 2.402, 15.522], [5.054, 8.25, 21.367], [3.801, 8.254, 22.95], [3.803, 4.753, 22.955], [4.953, 1.133, 19.232], [0.99, 9.911, 19.793], [8.903, 6.953, 19.232], [1.217, 6.506, 21.847], [6.299, 9.392, 15.956], [7.337, 2.709, 15.74], [6.467, 6.5, 21.852], [7.581, 8.252, 21.565], [5.053, 4.752, 21.37], [10.304, 1.252, 21.368], [9.119, 3.171, 19.319], [10.35, 6.505, 23.321], [5.166, 4.748, 19.191], [8.533, 1.146, 17.802], [0.482, 0.652, 17.683], [2.331, 8.256, 21.559], [2.332, 1.256, 21.562], [9.562, 3.419, 14.749], [6.466, 2.998, 21.854], [9.83, 5.145, 18.97], [1.214, 10.006, 21.848], [1.176, 2.594, 19.648], [9.953, 1.217, 19.312], [10.345, 10.006, 23.323], [1.218, 3.004, 21.85], [2.656, 3.005, 23.379], [2.309, 1.643, 14.931], [7.807, 10.634, 15.341], [6.131, 6.673, 19.697], [6.222, 4.451, 17.648], [5.092, 10.001, 23.321], [9.054, 4.75, 22.951], [5.098, 3.001, 23.327], [5.1, 6.505, 23.327], [7.902, 10.002, 23.386], [2.332, 4.754, 21.564], [5.605, 8.525, 17.726], [7.524, 2.999, 17.906], [10.304, 4.75, 21.365], [7.465, 8.427, 18.913], [2.387, 8.015, 14.994], [0.817, 2.447, 12.733], [8.532, 1.83, 14.678], [0.8, 2.561, 14.718], [4.194, 3.827, 16.096], [8.805, 4.875, 15.477], [1.503, 0.78, 12.112], [10.3, 8.346, 19.546], [5.189, 2.786, 13.595], [2.303, 6.917, 16.373], [0.881, 6.779, 19.643], [3.757, 3.179, 19.297], [9.953, 6.076, 14.962], [1.585, 4.511, 14.801], [5.039, 5.708, 13.553], [0.131, 10.385, 12.648], [10.141, 1.112, 15.262], [2.266, 9.574, 15.925], [5.061, 4.213, 12.491], [8.853, 4.628, 17.275], [3.204, 10.624, 14.756]]}, "run_times": ["melt and quench of 2 cells with the learned potential PET-MAD, 64 runs (165 atoms): 2,324 to 6,083 s each on 4 vCPUs (AMD EPYC, Intel Xeon).", "r²SCAN relaxation, 128 runs (165 atoms): 109 to 715 s each on 16 vCPUs (AMD EPYC, Intel Xeon).", "HSE06 single point, 4 runs (165 atoms): 461 to 932 s each on 16 vCPUs (AMD EPYC, Intel Xeon)."]}